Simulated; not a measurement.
{"formula": "Rb2U3O8(TeO3)2", "space_group": "P-1", "property": "dielectric response", "method": {"name": "r²SCAN perturbation theory, at 0 K", "program": "dft", "known_error": "In our tests against measurements, in r²SCAN, electronic permittivities under 5, in transition metals' compounds, were typically 10% off (4 crystals), and static ones under 20 were 4% off (85, mostly measured at room temperature), but no tested crystal had Pa or a heavier actinide."}, "notes": ["The indices and the reflectance, at normal incidence, hold well below the gap and above the vibrations, and the polarisability is by Clausius and Mossotti's relation. A single permittivity is a mean over directions, and the single index and the reflectance follow from the mean electronic permittivity. The principal indices are listed lowest first, and the birefringence is their spread.", "Tensors have x along a and y in the plane of a and b, and a Born tensor is that of the atom at its site's listed position, with a row for each direction of the field. An element's sites are numbered in the structure's order.", "The listed frequencies are harmonic, at Γ and transverse, with each degenerate set given once. Stability away from Γ wasn't calculated.", "The values leave out spin–orbit coupling.", "The remaining notes are on the crystal's structure and ground state.", "Where empty 5f levels set the gap, that in r²SCAN can be far narrower than a hybrid functional's, and we haven't tested it against measurement.", "With spin–orbit coupling a gap in r²SCAN is usually too narrow, so it needn't be nearer the real one than the gap without."], "values": {"static_permittivity": 15.2, "electronic_permittivity": 3.63, "ionic_permittivity": 11.5, "refractive_index": 1.91, "principal_refractive_indices": [1.698, 1.961, 2.044], "birefringence": 0.346, "reflectance_below_the_gap": 0.097, "electronic_polarisability_Å3_per_formula_unit": 42.5, "static_permittivity_tensor": [[21.6, 0.86, 6.0], [0.86, 7.91, 4.54], [6.0, 4.54, 16.0]], "electronic_permittivity_tensor": [[4.15, -0.09, -0.03], [-0.09, 3.22, 0.47], [-0.03, 0.47, 3.53]], "born_charges_e": [{"site": "Rb", "mean": 1.31, "tensor": [[1.15, 0, 0], [-0.02, 1.55, -0.13], [0, -0.18, 1.24]]}, {"site": "U1", "mean": 5.47, "tensor": [[6.96, -0.43, -0.37], [-0.27, 4.9, 0.45], [-0.81, 0.26, 4.53]]}, {"site": "U2", "mean": 5.87, "tensor": [[6.54, 0.09, -0.31], [0.01, 5.36, 0.95], [0.15, 0.88, 5.72]]}, {"site": "Te", "mean": 3.66, "tensor": [[4.45, -0.55, 0.13], [-0.52, 3.13, 0.88], [-0.14, 1.49, 3.41]]}, {"site": "O1", "mean": -2.16, "tensor": [[-2.65, -0.01, -0.68], [-0.11, -0.78, -1.23], [-0.23, -0.69, -3.06]]}, {"site": "O2", "mean": -1.41, "tensor": [[-0.9, -0.05, 0.02], [-0.03, -2.46, 0.44], [0.02, 0.47, -0.87]]}, {"site": "O3", "mean": -2.06, "tensor": [[-1.9, 0.31, -0.37], [-0.05, -2.41, -0.67], [-0.06, -1.67, -1.89]]}, {"site": "O4", "mean": -2.72, "tensor": [[-4.38, -0.05, -0.13], [-0.14, -0.88, -1.02], [-0.35, -0.84, -2.91]]}, {"site": "O5", "mean": -2.22, "tensor": [[-4.06, 0.24, 1.69], [0.66, -0.82, -0.52], [1.19, -0.28, -1.78]]}, {"site": "O6", "mean": -1.49, "tensor": [[-0.85, 0.37, -0.2], [0.16, -2.54, 0.65], [-0.16, 0.83, -1.06]]}, {"site": "O7", "mean": -1.51, "tensor": [[-0.87, -0.14, 0.04], [0.17, -2.59, 0.41], [-0.02, -0.14, -1.07]]}], "infrared_active_frequencies_cm-1": [33, 51, 75, 86, 93, 94, 116, 124, 149, 164, 174, 199, 215, 223, 246, 257, 264, 273, 289, 315, 341, 384, 428, 450, 660, 662, 768, 794, 829, 834], "permittivity_that_each_adds": [4.65, 0.12, 0.14, 0.51, 0.01, 0.15, 0.3, 0.15, 0.12, 0.51, 0.24, 0.6, 0.05, 0.22, 0.15, 0.8, 0.54, 0.04, 0.15, 0.08, 0.61, 0.39, 0.19, 0.25, 0.17, 0.13, 0.03, 0.08, 0.0, 0.16], "other_optical_frequencies_cm-1": [53, 66, 70, 78, 84, 92, 101, 122, 135, 147, 156, 172, 202, 210, 237, 261, 265, 278, 311, 346, 368, 370, 439, 531, 652, 674, 742, 787, 825, 840], "highest_polar_longitudinal_frequency_cm-1": 909}, "structure": {"cell": {"a": 7.016, "b": 7.211, "c": 8.219, "alpha": 106.64, "beta": 101.5, "gamma": 98.88}, "sites": [["Rb", "2i", 0.2971, 0.6139, 0.1681], ["U", "1a", 0, 0, 0], ["U", "2i", 0.3971, 0.8287, 0.765], ["Te", "2i", 0.1594, 0.3197, 0.4814], ["O", "2i", 0.0354, 0.7928, 0.7356], ["O", "2i", 0.0374, 0.2162, 0.9277], ["O", "2i", 0.1948, 0.5859, 0.4888], ["O", "2i", 0.3193, 0.9903, 0.0261], ["O", "2i", 0.3613, 0.2605, 0.3714], ["O", "2i", 0.3821, 0.0316, 0.6783], ["O", "2i", 0.395, 0.6108, 0.8372]], "relaxed_in": "r²SCAN", "starting_structure": "a measured one from the Crystallography Open Database"}, "ground_state": {"method": "r²SCAN", "program": "dft", "energy_above_hull_meV_per_atom": 0, "magnetic_order": "none"}, "notes_on_the_results": {"notes": ["Of the 11.5 that the ions add to the mean permittivity, 4.65 comes from the vibration at 33 cm⁻¹ (kinetic energy 44% O, 40% U and 10% Rb). The polar vibrations' mean frequency, weighted by what each adds and taken over inverse squares, is 50 cm⁻¹.", "The lowest optical vibration's kinetic energy is 44% O, 40% U and 10% Rb, and the highest one's 90% O.", "The structure's symmetry forbids piezoelectricity."]}, "run_times": {"this_property": ["r²SCAN DFPT Γ-point phonons, permittivity and Born charges with their ground state (21 atoms, 48 k-points, 4×4×4 k-mesh for the field's response in a reduced basis): 46 min on 16 vCPUs (Intel Xeon)."]}}